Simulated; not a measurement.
{"material": "amorphous SiO₂/largely crystalline HfO₂ with an oxide layer of 75% Ga and 25% La", "family": "dipole layers between amorphous silica and largely crystalline hafnia", "design": {"dopant": "Ga", "codopant": "La", "share": 25}, "added_cations_1e14_per_cm2": {"Ga": 5.44, "La": 1.81}, "method": "Learned potentials made this structure. NEP89 quenched the two films, and PET-MAD relaxed them, and then, with every mass set to 25 u, melted the middle of the stack at 5000 K, held it at 3200 K for 4.5 ps, cooled it to 1400 K in 9 ps and then to 100 K, and relaxed it. r²SCAN at 500 eV (PAW, Γ point, dipole correction) then relaxed it for up to 12 steps, towards 0.12 eV/Å. Atoms tagged 0 stayed where the potentials put them, and those tagged 2 moved as one body. The undoped stacks' and crystalline oxides' values were calculated beforehand in the DFT code, with the same PAW files. A threshold shift is the vacuum step of a blank, which is the same stack with a layer of HfO₂, less this stack's.", "check_against_measurements": "This method missed its check: for six elements, differences between mean shifts were 0.32 V off, where 0.25 was allowed and predicting no change gives 0.44. That supports a large change's direction, and not its size. The other quantities are unchecked. No measured shift was compared for Ga.", "limits": "There is no silicon channel, gate metal or fixed charge, and the layer was put at the interface by hand. The potentials have no explicit long-range electrostatics. PET-MAD's energies favour large dipoles more than r²SCAN's do, so it probably exaggerates differences between layers. The slab's free faces can set its gap. The melt's height is fixed by an assumed volume for each oxide, which the added thickness mostly repeats.", "note": "This is one small glass. Its step scatters from glass to glass by 0.6 to 1.2 V, depending on the layer, so only the mean of many is a prediction. A state's shares are as the DFT code divides it among the atoms, and another division would give other shares.", "zero_of_the_shifts": "The blank only adds HfO₂ to HfO₂, which should shift nothing, yet its vacuum step lies 0.26 ± 0.05 V from that of the stack with no layer, for an unknown cause. So the zero of these shifts is unsure by about that much, and those from the blank were mostly more negative than the measured ones. This layer's mean shift is negative from the blank and positive from the stack with no layer, so the calculation doesn't show which way it moves a threshold.", "threshold_shift_of_all_cells_V": {"mean": -0.151, "standard_error": 0.07, "cells": 128, "mean_from_the_stack_with_no_layer": 0.114}, "r2SCAN": {"vacuum_step_hafnia_less_silica_eV": -0.714, "slab_gap_eV": 4.398, "highest_filled_state_shares": {"Si": 0.0, "O": 0.95, "Hf": 0.05, "Ga": 0.0, "La": 0.0}, "lowest_empty_state_shares": {"Si": 0.05, "O": 0.56, "Hf": 0.15, "Ga": 0.21, "La": 0.03}, "threshold_shift_V": -0.814, "largest_force_left_eV_per_angstrom": 0.259, "dopants": {"Ga": {"effective_coordination_number": 4.17, "oxygen_bond_angstrom": 1.869, "share_of_its_oxygens_on_Si": 0.38, "share_of_its_oxygens_on_Hf": 0.52}, "La": {"effective_coordination_number": 5.15, "oxygen_bond_angstrom": 2.393, "share_of_its_oxygens_on_Si": 0.67, "share_of_its_oxygens_on_Hf": 0.42}}, "Si_O_Si_bridges": 42, "oxygens_on_one_Si": 12, "O_O_bonds": 0}, "structure_from_the_learned_potentials": {"cell_angstrom": [10.5, 10.5, 29.0], "elements": "Si O O O O O O O O O Si O Si O O Si Si Si O O O O Si O O O O O Si O O Si O O O Si Si O O O O O O O O Si O Si O O Si Si Si O Si Si Si Si O O Si O O Si O O O Si O O Si O O O Hf Hf Hf O O Hf Hf O O O O Hf O O O Hf O O Hf O O O Hf O O Hf Hf Hf O Hf O O O O Hf O Hf O O O Hf Hf O O O O Hf O Hf O Hf O O O O Hf O O O O O O O Hf O O O O Hf Hf Ga Ga O La O La O O Ga O Ga O O O O O O O Ga Ga", "tags": "10111111100010110000100100100100111111000100100010111111100011001100011121121111111122221112121212122121122122222111212221212212122211211121122211111111111111111111", "positions_angstrom": [[8.83, 4.307, 13.473], [1.604, 3.578, 8.721], [8.698, 1.558, 10.09], [1.65, 1.93, 11.256], [9.313, 7.616, 14.462], [8.564, 9.57, 9.757], [5.875, 0.365, 13.36], [4.275, 6.25, 10.888], [4.974, 0.127, 10.851], [5.848, 6.997, 9.084], [1.526, 3.075, 7.188], [8.261, 9.441, 5.456], [8.098, 1.967, 11.55], [1.726, 1.472, 7.122], [0.436, 8.176, 9.962], [9.328, 8.245, 10.312], [8.939, 3.014, 6.103], [4.393, 4.19, 7.13], [9.164, 0.213, 7.58], [5.529, 4.785, 6.071], [6.477, 2.139, 11.526], [5.599, 0.946, 6.285], [9.341, 0.075, 5.962], [9.139, 8.177, 11.926], [7.541, 5.536, 7.641], [2.897, 3.779, 6.524], [7.574, 1.849, 15.018], [0.413, 10.182, 5.7], [8.28, 0.438, 8.9], [2.712, 10.222, 12.733], [4.138, 5.215, 8.362], [7.196, 8.347, 6.089], [2.003, 5.875, 12.261], [6.912, 7.226, 13.193], [1.616, 1.723, 13.908], [3.284, 9.3, 13.959], [1.863, 8.617, 9.277], [1.313, 0.505, 18.029], [1.435, 9.415, 7.94], [3.192, 10.084, 6.052], [8.231, 4.339, 5.399], [8.379, 0.838, 12.76], [5.116, 2.912, 7.826], [6.744, 0.899, 8.615], [8.522, 6.939, 9.728], [7.1, 5.345, 6.081], [7.702, 2.66, 7.126], [7.386, 6.855, 8.585], [3.38, 1.698, 9.429], [7.171, 6.848, 5.401], [2.379, 2.828, 10.05], [4.297, 6.516, 9.306], [3.406, 5.258, 11.838], [8.703, 3.328, 12.163], [3.874, 0.172, 9.667], [8.486, 7.232, 13.094], [5.298, 1.158, 12.05], [1.708, 10.411, 6.684], [7.702, 8.119, 7.618], [9.097, 1.572, 5.311], [7.309, 0.569, 14.051], [9.192, 5.767, 12.835], [4.488, 10.1, 8.281], [6.295, 1.896, 7.423], [2.982, 7.458, 8.962], [10.119, 3.786, 14.306], [5.653, 8.899, 6.106], [4.717, 10.113, 6.672], [10.487, 3.394, 6.614], [4.398, 5.084, 13.177], [2.442, 1.347, 12.604], [3.163, 3.974, 10.858], [4.686, 6.016, 23.689], [1.223, 6.027, 20.028], [2.334, 9.842, 16.511], [6.125, 9.519, 22.162], [10.407, 2.466, 18.46], [8.877, 2.507, 19.933], [1.971, 8.669, 14.783], [7.724, 0.807, 19.574], [2.364, 7.915, 19.556], [6.327, 0.698, 18.062], [8.88, 6.194, 19.441], [6.429, 5.874, 19.9], [2.245, 6.018, 23.638], [0.875, 2.518, 22.157], [9.937, 9.518, 23.689], [5.01, 0.769, 21.871], [3.657, 6.364, 19.55], [5.134, 2.486, 18.079], [6.349, 9.525, 20.02], [10.259, 7.768, 21.874], [5.045, 9.593, 18.422], [5.012, 7.767, 21.875], [3.767, 10.253, 15.215], [10.261, 4.269, 21.873], [10.235, 9.581, 18.408], [2.245, 2.518, 23.63], [6.919, 3.6, 17.615], [8.791, 4.267, 23.266], [6.128, 2.518, 22.167], [7.798, 4.186, 19.458], [9.937, 6.018, 23.688], [7.65, 7.796, 19.458], [3.695, 9.57, 19.922], [5.011, 4.267, 21.874], [2.286, 0.766, 21.675], [8.826, 9.474, 19.855], [0.876, 6.019, 22.163], [2.245, 9.522, 23.635], [3.539, 4.266, 23.263], [7.496, 2.521, 23.645], [7.539, 4.264, 21.682], [3.671, 2.537, 19.585], [2.779, 4.431, 19.578], [0.051, 5.877, 18.272], [7.538, 0.773, 21.682], [1.161, 2.385, 20.033], [7.538, 7.768, 21.681], [4.686, 9.517, 23.686], [3.539, 0.766, 23.26], [6.336, 2.572, 19.914], [6.125, 6.017, 22.164], [5.01, 3.056, 15.899], [3.54, 7.766, 23.264], [7.495, 9.521, 23.635], [5.985, 7.742, 18.129], [2.289, 4.27, 21.676], [1.09, 9.57, 20.062], [8.79, 7.767, 23.265], [9.939, 2.516, 23.686], [10.259, 0.767, 21.871], [0.394, 2.468, 16.483], [1.443, 4.271, 18.141], [4.686, 2.515, 23.689], [0.069, 9.755, 16.235], [4.204, 8.098, 13.487], [2.572, 0.812, 19.603], [7.496, 6.019, 23.637], [0.159, 5.803, 16.273], [9.387, 4.167, 18.149], [2.288, 7.768, 21.68], [0.876, 9.518, 22.161], [8.791, 0.767, 23.265], [0.78, 4.106, 15.834], [4.123, 4.508, 15.103], [8.686, 8.309, 17.589], [1.054, 6.578, 14.103], [7.532, 4.485, 14.427], [10.131, 1.267, 14.727], [3.305, 8.555, 17.648], [2.332, 4.685, 15.102], [5.328, 6.714, 13.904], [0.847, 7.82, 18.176], [6.843, 3.419, 15.723], [4.413, 4.456, 18.211], [5.114, 5.978, 15.577], [2.648, 9.73, 10.144], [9.185, 0.842, 18.101], [3.974, 1.954, 12.524], [7.92, 9.864, 14.892], [3.816, 0.699, 17.806], [9.002, 8.743, 15.833], [5.163, 6.112, 18.491]]}, "structure_after_r2SCAN": {"cell_angstrom": [10.5, 10.5, 29.0], "elements": "Si O O O O O O O O O Si O Si O O Si Si Si O O O O Si O O O O O Si O O Si O O O Si Si O O O O O O O O Si O Si O O Si Si Si O Si Si Si Si O O Si O O Si O O O Si O O Si O O O Hf Hf Hf O O Hf Hf O O O O Hf O O O Hf O O Hf O O O Hf O O Hf Hf Hf O Hf O O O O Hf O Hf O O O Hf Hf O O O O Hf O Hf O Hf O O O O Hf O O O O O O O Hf O O O O Hf Hf Ga Ga O La O La O O Ga O Ga O O O O O O O Ga Ga", "tags": "10111111100010110000100100100100111111000100100010111111100011001100011121121111111122221112121212122121122122222111212221212212122211211121122211111111111111111111", "positions_angstrom": [[8.878, 4.445, 13.221], [1.604, 3.578, 8.721], [8.751, 1.572, 10.022], [1.647, 2.056, 11.415], [9.222, 7.592, 14.231], [8.548, 9.567, 9.715], [5.787, 0.492, 13.199], [4.281, 6.301, 10.86], [5.015, 0.308, 10.736], [5.848, 6.997, 9.084], [1.526, 3.075, 7.188], [8.261, 9.441, 5.456], [8.109, 1.948, 11.459], [1.726, 1.472, 7.122], [0.448, 8.163, 9.916], [9.344, 8.261, 10.237], [8.939, 3.014, 6.103], [4.393, 4.19, 7.13], [9.164, 0.213, 7.58], [5.529, 4.785, 6.071], [6.528, 2.304, 11.422], [5.599, 0.946, 6.285], [9.341, 0.075, 5.962], [9.133, 8.3, 11.834], [7.541, 5.536, 7.641], [2.897, 3.779, 6.524], [7.601, 1.831, 14.794], [0.413, 10.182, 5.7], [8.28, 0.438, 8.9], [3.054, 10.402, 12.549], [4.138, 5.215, 8.362], [7.196, 8.347, 6.089], [1.98, 5.956, 12.154], [6.817, 7.317, 12.977], [1.899, 1.563, 14.105], [3.412, 9.406, 13.799], [1.88, 8.599, 9.252], [1.052, 0.854, 17.567], [1.435, 9.415, 7.94], [3.192, 10.084, 6.052], [8.231, 4.339, 5.399], [8.288, 0.722, 12.582], [5.116, 2.912, 7.826], [6.744, 0.899, 8.615], [8.54, 6.939, 9.701], [7.1, 5.345, 6.081], [7.702, 2.66, 7.126], [7.386, 6.855, 8.585], [3.243, 1.686, 9.449], [7.171, 6.848, 5.401], [2.338, 2.876, 10.086], [4.298, 6.527, 9.28], [3.39, 5.331, 11.798], [8.899, 3.178, 12.144], [3.844, 0.191, 9.645], [8.396, 7.28, 12.871], [5.305, 1.353, 11.923], [1.708, 10.411, 6.684], [7.702, 8.119, 7.618], [9.097, 1.572, 5.311], [7.216, 0.528, 13.9], [8.971, 5.827, 12.396], [4.488, 10.1, 8.281], [6.295, 1.896, 7.423], [2.982, 7.445, 8.901], [10.28, 4.161, 13.967], [5.653, 8.899, 6.106], [4.717, 10.113, 6.672], [10.487, 3.394, 6.614], [4.404, 5.188, 13.134], [2.614, 1.465, 12.653], [3.148, 4.049, 10.81], [4.422, 6.314, 23.186], [1.025, 6.3, 19.544], [2.16, 10.407, 16.008], [5.86, 9.817, 21.66], [10.096, 2.753, 18.052], [8.59, 2.79, 19.47], [1.888, 9.084, 14.405], [7.459, 1.07, 19.084], [2.183, 8.239, 19.041], [6.083, 0.98, 17.556], [8.616, 6.472, 19.149], [6.117, 6.153, 19.218], [1.98, 6.316, 23.135], [0.61, 2.816, 21.654], [9.672, 9.815, 23.186], [4.746, 1.066, 21.368], [3.425, 6.685, 18.755], [4.898, 2.752, 17.695], [6.081, 9.802, 19.491], [9.994, 8.066, 21.372], [4.791, 9.896, 17.829], [4.747, 8.065, 21.373], [4.004, 10.212, 15.084], [9.996, 4.566, 21.37], [10.02, 9.874, 17.968], [1.98, 2.816, 23.128], [6.724, 3.818, 17.217], [8.526, 4.564, 22.763], [5.863, 2.815, 21.665], [7.543, 4.518, 19.008], [9.672, 6.315, 23.186], [7.355, 8.069, 18.944], [3.479, 9.901, 19.406], [4.746, 4.564, 21.372], [2.021, 1.063, 21.173], [8.56, 9.746, 19.356], [0.611, 6.316, 21.66], [1.98, 9.819, 23.133], [3.274, 4.563, 22.761], [7.231, 2.818, 23.142], [7.274, 4.561, 21.179], [3.413, 2.869, 19.174], [2.566, 4.768, 19.05], [-0.26, 6.252, 17.915], [7.273, 1.071, 21.179], [0.885, 2.661, 19.568], [7.273, 8.065, 21.178], [4.421, 9.814, 23.184], [3.274, 1.064, 22.758], [6.061, 2.837, 19.471], [5.86, 6.314, 21.662], [4.964, 3.109, 15.477], [3.275, 8.064, 22.762], [7.23, 9.819, 23.133], [5.751, 8.107, 17.536], [2.024, 4.567, 21.174], [0.859, 9.902, 19.573], [8.525, 8.065, 22.762], [9.674, 2.814, 23.183], [9.994, 1.065, 21.368], [0.039, 2.76, 16.063], [1.179, 4.515, 17.678], [4.421, 2.813, 23.187], [-0.17, 10.054, 15.764], [4.051, 8.014, 13.378], [2.326, 1.134, 19.133], [7.231, 6.316, 23.135], [0.06, 6.126, 15.943], [9.142, 4.509, 17.732], [2.023, 8.065, 21.178], [0.611, 9.816, 21.658], [8.526, 1.065, 22.763], [0.736, 4.414, 15.71], [4.05, 4.62, 15.023], [8.596, 8.352, 17.211], [1.106, 6.877, 13.945], [7.581, 4.506, 14.177], [10.096, 1.67, 14.199], [2.936, 9.001, 17.181], [2.299, 4.929, 14.945], [5.316, 6.782, 13.793], [0.613, 8.119, 17.776], [6.813, 3.41, 15.407], [4.1, 4.661, 17.573], [5.063, 6.137, 15.555], [2.68, 9.682, 10.139], [8.93, 1.107, 17.658], [4.047, 2.229, 12.438], [7.493, 9.703, 14.707], [3.543, 1.108, 17.321], [8.9, 8.862, 15.47], [4.936, 6.383, 17.607]]}, "run_times": ["melt and quench of 2 cells with the learned potential PET-MAD, 64 runs (164 atoms): 2,254 to 5,695 s each on 4 vCPUs (AMD EPYC, Intel Xeon).", "r²SCAN relaxation, 128 runs (164 atoms): 129 to 1,368 s each on 16 vCPUs (AMD EPYC, Intel Xeon).", "HSE06 single point, 4 runs (164 atoms): 398 to 776 s each on 16 vCPUs (AMD EPYC)."]}